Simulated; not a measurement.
{"series": "Guests put into the same voids of amorphous TiB₂, in which only the guest changes", "guest": "Li", "host": "amorphous TiB₂", "what": "One extra Li atom, put in turn into each cell's roomiest void and the roomiest that lies 4.5 Å or more from that, and the lowest way that was found out of the place in which it comes to rest. That can be the site of a host atom, which it has pushed away. These are single hops, often uphill or with neighbours moving too, and not a path across the film.", "method": "Plane-wave PAW DFT in our DFT code, in neutral cells at the host's own lattice, with a Gaussian smearing of 0.1 eV and no vibrational terms. r²SCAN relaxed the atoms to about 0.025 eV/Å, and ran climbing-image elastic bands to 0.06, at the one k-point (¼, ¼, ¼) and without the program's default test that a top has only one unstable direction. Its energies are single points with a search for lower electronic states, on a shifted 2×2×2 mesh, with a smooth cutoff centred on 510 eV, and are extrapolated to no smearing. PBEsol and RPBE have the same structures, scaled to the host's volume in that functional, with no relaxation or search of their own, so a very low barrier can come out negative. They start from r²SCAN's state, or for a foreign guest from V to Ni afresh, with a moment on it.", "search": "The learned potential PET-MAD-S 1.6 let the guest fall, up to six times, to any lower state that it found within 2 Å or behind a barrier under 0.3 eV. It then pulled it in up to 16 directions until it rested in a well 2 Å or more away, and relaxed up to six of those paths. r²SCAN ran up to four of the lowest. From r²SCAN's start, another learned potential then made bands to up to 32 points around the guest, and r²SCAN ran up to three of the lowest. Where r²SCAN met a lower start, both searches proposed again from there, for up to six rounds in all. r²SCAN's lowest band from the last start that moves the guest 1.8 Å or more is given, with any that ends in a well preferred. In 1 of the voids a like guest's result pointed to a much lower path or site, so its path, or its whole structure with this guest in its place, was tried too, with more rounds from any lower start. ", "definitions": "The solution energy is the cell's with the guest, less the host's and that of an atom of the guest's element. Where the host relaxed to a lower state once the guest was taken out, that state is the reference (host_settled_by_eV). The barrier is the path's top over its start, and the top over the element is the sum of those two. Any settling of the glass along the path counts in its top and end. An element's reference is its crystal, relaxed in each functional: body-centred cubic Li. A rate is (kT/h) exp(−barrier/kT), with that prefactor assumed, for a guest that is already at the start. It ignores the hop back, and so is no rate of diffusion. Neighbours lie within 0.45 Å of the sum of the two covalent radii. Charges and volumes are Bader's, and are null where the program warned of unstable basins at or beside the guest, and for Be, whose charges proved erratic. Moments are Hirshfeld's, and in a host that is otherwise no magnet a small one on the cell alone may be an artefact. atoms_near lists those within 3.6 Å of the guest, by their x, y and z from it in Å. band is at the one k-point, and gives each image's distance of the guest from its start in Å, and its energy in eV. Of the other bands, an unfinished one was usually stopped as too high, so its top is no saddle, and one to no well ends under 0.05 eV below its top. band's_warnings are the program's own codes. estimated_change_at_a_relaxed_volume_eV comes from the pressures and the bulk modulus, and isn't included in any value.", "lab_check": "This missed its check. It rests on three loose measurements of Cu's activation energy, with a mark of 25% on average. The last probably includes the energy of solution, and our mean top over the element is 58% under it. We found no value that we could use for amorphous Ta–N, Ta–Si–N, Ti–Si–N, W–N or a carbide. In 32 scored cases in metallic glasses the same barrier was on average 53% off, and too low in all. So these single hops' barriers and rates shouldn't be taken for those of long-range diffusion. No solution energy was checked.", "known_errors": "Sites differ, so in nitrides and carbides a case's mean solution energy has a standard error of about 0.24 eV (34% of its typical size), and its mean barrier one of 0.23 eV (18%). In other hosts those are 0.16 eV (26%) and 0.18 eV (16%). A missed path leaves a barrier too high, and a missed site leaves a solution energy too high and usually its barrier too low. A settling of the glass that no run exposed counts as binding, and leaves a solution energy too low. The later rounds of the search lowered the first round's top by over 0.1 eV in 161 of 791 voids. In 5% of hops the motion across the top is chiefly the host's, so the barrier of the guest's own step may differ. In 15 cases, a search twice as hard from another seed moved 90 solution energies by a mean of 0.24 eV (31% of their mean size): 22 down and 14 up by over 0.1 eV, and at worst by 2.0. It moved 88 barriers by a mean of 0.29 eV (22% of their mean size): 22 down and 24 up by over 0.1 eV, and at worst by 2.5. It moved those 15 cases' mean barriers by a mean of 0.16 eV (12% of their mean size). Going from the one k-point to the mesh moved 1309 barriers of voids and vacancies by a mean of 0.05 eV (5% of their mean size), and a 3×3×3 mesh then moved 16 voids' barriers by a mean of 0.02 eV (1% of their mean size). VASP's r²SCAN, on the same structures, differed from 23 barriers by a mean of 0.005 eV (0.5% of their mean size). The test of a top's order left 13 voids' barriers unchanged, 12 of them in metallic glasses. Three more, in trial cells of nitrides, gave no comparison, as the repeat found a lower start. No larger cell was tried.", "the_host": {"cells": "3 periodic cells with no surface, chosen from four or five for a low energy and no strong Bragg peak, though so small a cell can be partly ordered or demixed. Learned potentials quenched them from the melt (NEP89, under 1 GPa, at about 100 and 500 K/ps). The learned PET-MAD-S 1.6 annealed each briefly and kept whichever of 450 or more local disturbances, swaps of unlike atoms among them, lowered it, and r²SCAN relaxed it to about zero stress. Such a glass can still settle further, and a deposited film can be more porous, less pure or crystalline.", "atoms_in_a_cell": {"B": 80, "Ti": 40}, "in_r²SCAN_without_spin": {"density_g_cm3": 4.17, "one_cell's_rough_bulk_modulus_GPa": 210, "states_at_the_Fermi_level_per_eV_and_atom": 0.28, "mean_Bader_charges_e": {"B": -0.72, "Ti": 1.43}}}, "over_the_voids": {"solution_energy_eV": {"count": 6, "mean": {"r²SCAN": -0.17, "PBEsol": -0.19, "RPBE": -0.08}, "r²SCAN's_range": [0.92], "r²SCAN's_standard_error": 0.38, "methods'_agreement_beyond_0.05_eV": {"on_each_member's_sign": {"agree": 5, "disagree": 0, "too_close_to_tell": 1}, "on_each_pair's_order": {"agree": 14, "disagree": 0, "too_close_to_tell": 1}}}, "barrier_eV": {"count": 6, "mean": {"r²SCAN": 1.52, "PBEsol": 1.48, "RPBE": 1.41}, "r²SCAN's_range": [0.7, 3.2], "r²SCAN's_standard_error": 0.37, "methods'_agreement_beyond_0.05_eV": {"on_each_member's_sign": {"agree": 6, "disagree": 0}, "on_each_pair's_order": {"agree": 13, "disagree": 2}}}, "top_over_the_element_eV": {"count": 6, "mean": {"r²SCAN": 1.36, "PBEsol": 1.28, "RPBE": 1.33}, "r²SCAN's_range": [-0.05, 2.65], "r²SCAN's_standard_error": 0.42, "methods'_agreement_beyond_0.05_eV": {"on_each_member's_sign": {"agree": 5, "disagree": 0, "too_close_to_tell": 1}, "on_each_pair's_order": {"agree": 15, "disagree": 0}}}}, "voids": [{"cell": 1, "doubts": ["Some of these results are doubtful; see the notes after them."], "solution_energy_eV": {"r²SCAN": -1.13, "PBEsol": -1.16, "RPBE": -1.0}, "barrier_eV": {"r²SCAN": 1.08, "PBEsol": 1.24, "RPBE": 1.01}, "top_over_the_element_eV": {"r²SCAN": -0.05, "PBEsol": 0.08, "RPBE": 0.01}, "end_over_start_eV": {"PBEsol": 1.04, "RPBE": 0.78}, "log10_of_the_hop's_rate_per_s": {"100 °C": {"r²SCAN": -1.6, "PBEsol": -3.9, "RPBE": -0.7, "spread": 3.2}, "400 °C": {"r²SCAN": 5.1, "PBEsol": 3.9, "RPBE": 5.6, "spread": 1.7}}, "host_settled_by_eV": {"r²SCAN": 1.93}, "in_r²SCAN": {"start's_distance_from_the_void_Å": 0.9, "at_the_start": {"neighbours": {"B": {"count": 8, "shortest_Å": 2.07, "mean_Å": 2.19}, "Ti": {"count": 7, "shortest_Å": 2.74, "mean_Å": 2.96}}, "charge_e": 0.83, "volume_Å³": 2.5, "moment_μB": 0.0}, "host_atoms_displaced_over_1_Å_at_the_start": {"B": 4, "Ti": 1}, "rise_in_the_cell's_pressure_on_insertion_GPa": 0.97, "estimated_change_at_a_relaxed_volume_eV": {"solution_energy": 0.01, "barrier": -0.04}, "at_the_top": {"neighbours": {"B": {"count": 2, "shortest_Å": 2.0, "mean_Å": 2.21}, "Ti": {"count": 5, "shortest_Å": 2.34, "mean_Å": 2.78}}, "charge_e": 0.83, "volume_Å³": 3.1, "moment_μB": 0.0}, "moving_most_across_the_top": "the guest", "at_the_end": {"neighbours": {"B": {"count": 6, "shortest_Å": 2.06, "mean_Å": 2.2}, "Ti": {"count": 5, "shortest_Å": 2.73, "mean_Å": 2.85}}, "charge_e": 0.82, "volume_Å³": 2.8, "moment_μB": 0.0}, "jump_Å": 3.0, "neighbours_left_behind": 11, "other_atoms_that_moved_over_1_Å": ["B 2.6"], "band": [[0.0, 0.0], [0.0, 0.26], [0.1, 0.63], [0.1, 0.7], [0.1, 0.46], [0.2, 0.42], [0.9, 1.0], [1.6], [2.3, 1.07], [3.0, 0.92]], "other_bands'_tops_eV": ["1.21", "2.21 (unfinished)", "3.86 (unfinished)", "4.25 (unfinished)"], "moved_with_spin": false, "rise_in_the_cell's_pressure_from_start_to_top_GPa": 1.5}, "notes_on_the_results": {"doubts": ["The host settled by 1.9 eV around this guest, so its cell is no longer quite the one that other guests met."]}}, {"cell": 1, "took_the_site_of_a_host_atom": "B", "doubts": ["Some of these results are doubtful; see the notes after them."], "solution_energy_eV": {"PBEsol": -1.3, "RPBE": -1.11}, "barrier_eV": {"r²SCAN": 3.2, "PBEsol": 2.96, "RPBE": 2.95}, "top_over_the_element_eV": {"PBEsol": 1.66, "RPBE": 1.84}, "end_over_start_eV": {"r²SCAN": 3.03, "PBEsol": 2.86, "RPBE": 2.78}, "log10_of_the_hop's_rate_per_s": {"100 °C": {"r²SCAN": -30.4, "PBEsol": -27.1, "RPBE": -26.9, "spread": 3.5}, "400 °C": {"r²SCAN": -10.8, "PBEsol": -9.0, "RPBE": -8.9, "spread": 1.9}}, "host_settled_by_eV": {"r²SCAN": 3.32}, "in_r²SCAN": {"start's_distance_from_the_void_Å": 1.3, "at_the_start": {"neighbours": {"B": {"count": 6, "shortest_Å": 2.22, "mean_Å": 2.37}, "Ti": {"count": 6, "shortest_Å": 2.78, "mean_Å": 3.06}}, "charge_e": 0.86, "volume_Å³": 3.2, "moment_μB": 0.0, "atoms_near": "B -2.00 -0.77 0.57; B 1.90 -0.75 -0.94; B 1.84 0.95 -1.05; B 1.25 -1.97 0.10; B -1.58 -1.76 -0.91; B -0.35 -2.53 -0.03; B 0.08 2.11 1.58; B -2.52 0.97 0.65; Ti -1.29 0.26 2.45; Ti 0.29 0.52 -2.78; B -1.58 2.21 1.30; Ti 0.61 2.86 -0.96; B 0.82 1.16 2.76; B 0.33 -2.72 1.46; Ti 2.38 1.67 1.27; Ti -3.02 -0.03 -1.19; Ti 0.64 -2.50 -1.99; B -1.61 -1.07 -2.66; Ti 1.88 -1.23 2.51; B -0.94 2.26 -2.48"}, "host_atoms_displaced_over_1_Å_at_the_start": {"B": 14, "Ti": 3}, "rise_in_the_cell's_pressure_on_insertion_GPa": 0.94, "estimated_change_at_a_relaxed_volume_eV": {"solution_energy": -0.06, "barrier": -0.04}, "at_the_top": {"neighbours": {"B": {"count": 4, "shortest_Å": 2.03, "mean_Å": 2.31}, "Ti": {"count": 4, "shortest_Å": 2.28, "mean_Å": 2.4}}, "charge_e": 0.81, "volume_Å³": 3.0, "moment_μB": 0.0}, "moving_most_across_the_top": "the guest", "at_the_end": {"neighbours": {"B": {"count": 5, "shortest_Å": 1.96, "mean_Å": 2.05}, "Ti": {"count": 5, "shortest_Å": 2.35, "mean_Å": 2.63}}, "charge_e": 0.77, "volume_Å³": 2.6, "moment_μB": 0.0}, "jump_Å": 3.38, "neighbours_left_behind": 9, "other_atoms_that_moved_over_1_Å": ["B 2.0"], "band": [[0.0, 0.0], [0.0, 0.91], [0.0, 1.33], [0.1, 1.15], [0.2, 1.16], [0.8, 1.4], [1.4, 2.04], [2.1, 2.97], [2.6, 3.22], [3.1, 3.08], [3.4, 3.0]], "other_bands'_tops_eV": ["3.43", "3.78", "3.92 (unfinished)", "3.92 (unfinished)"], "moved_with_spin": false, "rise_in_the_cell's_pressure_from_start_to_top_GPa": 0.45}, "notes_on_the_results": {"doubts": ["The host settled by 3.3 eV around this guest, so its cell is no longer quite the one that other guests met."]}}, {"cell": 2, "doubts": ["Some of these results are doubtful; see the notes after them."], "solution_energy_eV": {"r²SCAN": -0.26, "PBEsol": -0.37, "RPBE": -0.22}, "barrier_eV": {"r²SCAN": 1.2, "PBEsol": 1.17, "RPBE": 1.14}, "top_over_the_element_eV": {"r²SCAN": 0.94, "PBEsol": 0.8, "RPBE": 0.92}, "end_over_start_eV": {"r²SCAN": 1.17, "PBEsol": 1.15, "RPBE": 1.12}, "log10_of_the_hop's_rate_per_s": {"100 °C": {"r²SCAN": -3.3, "PBEsol": -2.9, "RPBE": -2.6, "spread": 0.7}, "400 °C": {"r²SCAN": 4.2, "PBEsol": 4.4, "RPBE": 4.6, "spread": 0.4}}, "in_r²SCAN": {"start's_distance_from_the_void_Å": 0.3, "at_the_start": {"neighbours": {"B": {"count": 6, "shortest_Å": 2.18, "mean_Å": 2.38}, "Ti": {"count": 4, "shortest_Å": 2.58, "mean_Å": 2.71}}, "charge_e": 0.84, "volume_Å³": 3.2, "moment_μB": 0.0, "cell's_moment_μB": 0.4, "atoms_near": "B 2.03 -0.04 0.81; B 1.20 1.20 1.52; B 0.70 -1.80 -1.33; B 2.12 -1.08 -0.47; B -0.02 2.33 0.90; B 0.27 -0.72 -2.44; Ti -2.45 0.83 0.01; Ti 1.74 1.85 -0.67; Ti 0.41 -2.37 1.07; B -0.47 -0.81 2.50; B -0.33 2.90 -0.68; Ti -1.65 -1.74 -1.80; B -1.30 2.06 -1.80; B -1.90 0.56 -2.31; B -2.02 -0.28 2.26; B 0.29 2.52 -2.26; Ti -0.49 1.52 3.01; B 1.39 1.44 -2.93"}, "host_atoms_displaced_over_1_Å_at_the_start": {}, "rise_in_the_cell's_pressure_on_insertion_GPa": 1.04, "estimated_change_at_a_relaxed_volume_eV": {"solution_energy": -0.02, "barrier": -0.01}, "at_the_top": {"neighbours": {"B": {"count": 2, "shortest_Å": 2.12, "mean_Å": 2.13}, "Ti": {"count": 5, "shortest_Å": 2.33, "mean_Å": 2.62}}, "charge_e": 0.81, "volume_Å³": 3.1, "moment_μB": 0.0, "atoms_near": "B -0.73 0.75 1.84; B 0.81 0.14 1.98; Ti 1.74 -1.45 0.53; Ti -1.16 1.93 -0.65; B -2.36 0.03 -1.05; Ti -0.43 -0.83 -2.41; Ti -1.87 -1.80 0.05; B 0.04 -2.51 -0.69; B 1.93 -0.84 -1.88; B -0.12 -2.80 1.16; B 3.15 0.82 0.30; Ti -2.98 0.49 1.27; B 2.38 2.12 0.98; B 1.31 -1.27 2.79; B 1.49 0.25 -2.98; Ti -1.04 -1.31 2.90; B -0.68 1.51 -2.93; B 1.29 -2.55 -1.80; B -1.52 2.43 1.89; B 1.19 3.27 0.35; B -2.27 0.93 -2.50; B 3.37 -0.12 -1.04"}, "moving_most_across_the_top": "the guest", "at_the_end": {"neighbours": {"B": {"count": 4, "shortest_Å": 2.05, "mean_Å": 2.25}, "Ti": {"count": 6, "shortest_Å": 2.28, "mean_Å": 2.6}}, "charge_e": 0.79, "volume_Å³": 2.9, "moment_μB": 0.0}, "jump_Å": 2.16, "neighbours_left_behind": 7, "other_atoms_that_moved_over_1_Å": [], "band": [[0.0, 0.0], [0.3, 0.03], [0.6, 0.31], [0.9, 0.73], [1.4, 1.07], [1.6, 1.12], [1.9, 1.1], [2.2, 1.07]], "other_bands'_tops_eV": ["1.12", "2.30 (unfinished)", "2.14 (unfinished)"], "moved_with_spin": false, "rise_in_the_cell's_pressure_from_start_to_top_GPa": 0.28}, "notes_on_the_results": {"doubts": ["The end lies under 0.05 eV below the top, on the band or in the single points, so the guest may fall straight back."]}}, {"cell": 2, "doubts": ["Some of these results are doubtful; see the notes after them."], "solution_energy_eV": {"r²SCAN": -0.09, "PBEsol": -0.34, "RPBE": -0.03}, "barrier_eV": {"r²SCAN": 0.7, "PBEsol": 0.84, "RPBE": 0.64}, "top_over_the_element_eV": {"r²SCAN": 0.61, "PBEsol": 0.5, "RPBE": 0.61}, "end_over_start_eV": {"r²SCAN": -0.1, "PBEsol": 0.21, "RPBE": -0.08}, "log10_of_the_hop's_rate_per_s": {"100 °C": {"r²SCAN": 3.5, "PBEsol": 1.6, "RPBE": 4.3, "spread": 2.7}, "400 °C": {"r²SCAN": 7.9, "PBEsol": 6.9, "RPBE": 8.4, "spread": 1.5}}, "host_settled_by_eV": {"r²SCAN": 0.52}, "in_r²SCAN": {"start's_distance_from_the_void_Å": 1.0, "at_the_start": {"neighbours": {"B": {"count": 8, "shortest_Å": 2.09, "mean_Å": 2.31}, "Ti": {"count": 4, "shortest_Å": 2.41, "mean_Å": 2.81}}, "charge_e": 0.83, "volume_Å³": 2.8, "moment_μB": 0.0}, "host_atoms_displaced_over_1_Å_at_the_start": {"B": 1}, "rise_in_the_cell's_pressure_on_insertion_GPa": 0.34, "estimated_change_at_a_relaxed_volume_eV": {"solution_energy": 0.01, "barrier": 0.01}, "at_the_top": {"neighbours": {"B": {"count": 5, "shortest_Å": 2.1, "mean_Å": 2.32}, "Ti": {"count": 5, "shortest_Å": 2.58, "mean_Å": 2.81}}, "charge_e": 0.83, "volume_Å³": 3.0, "moment_μB": 0.0}, "moving_most_across_the_top": "B, 2.1 Å from the guest", "at_the_end": {"neighbours": {"B": {"count": 5, "shortest_Å": 2.11, "mean_Å": 2.23}, "Ti": {"count": 5, "shortest_Å": 2.66, "mean_Å": 2.83}}, "charge_e": 0.83, "volume_Å³": 3.0, "moment_μB": 0.0}, "jump_Å": 2.49, "neighbours_left_behind": 8, "other_atoms_that_moved_over_1_Å": ["B 1.6"], "band": [[0.0, 0.0], [0.1, 0.04], [0.0, -0.04], [1.0, 0.15], [1.6, 0.22], [2.1, 0.32], [2.2, 0.64], [2.4, 0.12], [2.5, -0.18]], "band's_warnings": ["neb_end_point"], "other_bands'_tops_eV": ["1.13 (unfinished)", "1.54 (unfinished)", "2.35 (unfinished)"], "moved_with_spin": false, "rise_in_the_cell's_pressure_from_start_to_top_GPa": 1.02}, "notes_on_the_results": {"doubts": ["The host settled by 0.5 eV around this guest, so its cell is no longer quite the one that other guests met."]}}, {"cell": 3, "solution_energy_eV": {"r²SCAN": 0.92, "PBEsol": 1.12, "RPBE": 0.97}, "barrier_eV": {"r²SCAN": 1.14, "PBEsol": 0.9, "RPBE": 1.05}, "top_over_the_element_eV": {"r²SCAN": 2.06, "PBEsol": 2.02, "RPBE": 2.02}, "end_over_start_eV": {"r²SCAN": 0.71, "PBEsol": 0.46, "RPBE": 0.64}, "log10_of_the_hop's_rate_per_s": {"100 °C": {"r²SCAN": -2.5, "PBEsol": 0.8, "RPBE": -1.3, "spread": 3.3}, "400 °C": {"r²SCAN": 4.6, "PBEsol": 6.4, "RPBE": 5.3, "spread": 1.8}}, "in_r²SCAN": {"start's_distance_from_the_void_Å": 1.0, "at_the_start": {"neighbours": {"B": {"count": 5, "shortest_Å": 2.06, "mean_Å": 2.22}, "Ti": {"count": 5, "shortest_Å": 2.46, "mean_Å": 2.71}}, "charge_e": 0.82, "volume_Å³": 2.8, "moment_μB": 0.0}, "host_atoms_displaced_over_1_Å_at_the_start": {"Ti": 1}, "rise_in_the_cell's_pressure_on_insertion_GPa": 2.55, "estimated_change_at_a_relaxed_volume_eV": {"solution_energy": -0.11, "barrier": 0.04}, "at_the_top": {"neighbours": {"B": {"count": 4, "shortest_Å": 1.95, "mean_Å": 2.06}, "Ti": {"count": 5, "shortest_Å": 2.19, "mean_Å": 2.63}}, "charge_e": 0.8, "volume_Å³": 2.6, "moment_μB": 0.0}, "moving_most_across_the_top": "the guest", "at_the_end": {"neighbours": {"B": {"count": 5, "shortest_Å": 1.89, "mean_Å": 2.09}, "Ti": {"count": 5, "shortest_Å": 2.25, "mean_Å": 2.61}}, "charge_e": 0.79, "volume_Å³": 2.5, "moment_μB": 0.0}, "jump_Å": 3.41, "neighbours_left_behind": 9, "other_atoms_that_moved_over_1_Å": ["Ti 1.3"], "band": [[0.0, 0.0], [0.4, 0.27], [0.8, 0.58], [1.1, 0.58], [1.4, 0.51], [1.7, 0.8], [2.2, 1.05], [2.9, 0.73], [3.2, 0.86], [3.4, 0.75]], "band's_warnings": ["neb_end_point"], "other_bands'_tops_eV": ["1.46 (unfinished)", "1.46 (unfinished)", "1.46 (unfinished)", "2.00 (unfinished)"], "moved_with_spin": false, "rise_in_the_cell's_pressure_from_start_to_top_GPa": -0.5}}, {"cell": 3, "barrier_eV": {"PBEsol": 1.75, "RPBE": 1.66}, "end_over_start_eV": {"PBEsol": 0.34, "RPBE": 0.45}, "log10_of_the_hop's_rate_per_s": {"100 °C": {"r²SCAN": -11.8, "PBEsol": -10.7, "RPBE": -9.6, "spread": 2.2}, "400 °C": {"r²SCAN": -0.5, "PBEsol": 0.0, "RPBE": 0.7, "spread": 1.2}}, "in_r²SCAN": {"start's_distance_from_the_void_Å": 0.5, "at_the_start": {"neighbours": {"B": {"count": 9, "shortest_Å": 1.86, "mean_Å": 2.2}, "Ti": {"count": 5, "shortest_Å": 2.25, "mean_Å": 2.77}}, "charge_e": 0.81, "volume_Å³": 2.4, "moment_μB": 0.0}, "host_atoms_displaced_over_1_Å_at_the_start": {}, "rise_in_the_cell's_pressure_on_insertion_GPa": 1.64, "estimated_change_at_a_relaxed_volume_eV": {"solution_energy": -0.05, "barrier": -0.05}, "at_the_top": {"neighbours": {"B": {"count": 5, "shortest_Å": 1.85, "mean_Å": 2.09}, "Ti": {"count": 5, "shortest_Å": 2.21, "mean_Å": 2.75}}, "charge_e": 0.81, "volume_Å³": 2.5, "moment_μB": 0.0}, "moving_most_across_the_top": "the guest", "at_the_end": {"neighbours": {"B": {"count": 6, "shortest_Å": 1.93, "mean_Å": 2.05}, "Ti": {"count": 5, "shortest_Å": 2.17, "mean_Å": 2.53}}, "charge_e": 0.78, "volume_Å³": 2.3, "moment_μB": 0.0}, "jump_Å": 3.18, "neighbours_left_behind": 11, "other_atoms_that_moved_over_1_Å": [], "band": [[0.0, 0.0], [0.3, 0.15], [0.7, 0.47], [1.3, 0.88], [1.9, 1.75], [2.4, 1.44], [2.9, 1.02], [3.2, 0.66], [3.2, 0.52]], "other_bands'_tops_eV": ["1.75", "1.76", "1.78", "2.07", "2.22"], "moved_with_spin": false, "rise_in_the_cell's_pressure_from_start_to_top_GPa": 0.77}}], "run_times": ["a search for paths on the learned potential PET-MAD-S 1.6 (121 atoms): 5,142 s on 16 vCPUs (Intel Xeon).", "r²SCAN relaxations and elastic bands in our DFT code, for a guest in a void, 19 runs (121 atoms): 16 to 75 s each on one H100.", "searches for saddles and their ends with a learned potential, and not DFT, 9 runs (121 atoms): 34 to 99 s each on one shared H100.", "a search for paths on the learned potential PET-MAD-S 1.6, 3 runs (121 atoms): 1,460 to 3,599 s each on 4 vCPUs (AMD EPYC).", "searches for lower electronic states, and single points in r²SCAN, PBEsol and RPBE, in our DFT code, 10 runs (120 to 121 atoms): 22 to 85 s each on one H100.", "r²SCAN relaxation of an element's crystal in our DFT code (1 atoms): 8 s on 8 vCPUs (AMD EPYC).", "PBEsol relaxation of an element's crystal in our DFT code (1 atoms): 7 s on 8 vCPUs (AMD EPYC).", "RPBE relaxation of an element's crystal in our DFT code (1 atoms): 6 s on 8 vCPUs (AMD EPYC).", "searches for lower electronic states, and single points in r²SCAN, PBEsol and RPBE, in our DFT code, 2 runs (120 atoms): 23 to 28 s each on one H200."]}